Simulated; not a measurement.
{"formula": "La8Ga2Bi", "space_group": "C2/m", "property": "orbital make-up of the electronic states", "method": {"name": "r²SCAN, with Löwdin's projections of the states", "program": "our DFT code", "known_error": "In our tests on 61 crystals, our DFT code and VASP agreed within 0.05 eV on a centre and 1 point on a share nine times in ten, but another choice of orbitals often changes a share by 10 to 60% of itself, and typically moves a centre by 0.1 eV, or by 0.3 for an early metal's d and 0.7 for a metal's p."}, "notes": ["Our DFT code projects the states on free atoms' orbitals, made orthogonal by Löwdin's method, and our own script averages over energy, so counts and shares are approximate.", "A shell's centre is the mean energy of the middle 80% of its filled states, over all its element's atoms, and its marks are the means around their 10% and 90% points. Its count includes its share of the bonds, so a formally empty shell has one too.", "Energies are from the Fermi level, and states are counted down to −12 eV, or −17 for La 5d, Ga 4s, Ga 4p, Bi 6s and Bi 6p. A shell may have gaps between its marks, so its centre is a mean and needn't be a level. Weight in a distant band can pull a mark far out, and the centre too.", "Densities of states are of both spins, and are converged to about 5%, except beside narrow peaks and in dips. Those at the Fermi level are averaged over about 0.1 eV, so beside a steep edge they take in its tail.", "The rest of the states lies in shells that aren't named, such as most elements' outer s, or in no orbital, as between the atoms. Most metals' empty p shells aren't projected on, so their neighbours' counts and shares take in part of that weight.", "The d shell of La is wide enough to take in part of the neighbours' states, so its weight in the filled states and at the Fermi level can be too high.", "The f shell of La is empty in the free atom, so its count is mixed in from other states, and its weight in the filled states and at the Fermi level depends much on the projection.", "These states are calculated without spin–orbit coupling, which would split Bi 6p."], "structure": {"cell": {"a": 18.049, "b": 4.926, "c": 8.381, "beta": 111.19}, "sites": [["La", "4i", 0.1111, 0, 0.44], ["La", "4i", 0.172, 0, 0.9259], ["La", "4i", 0.3356, 0, 0.74], ["La", "4i", 0.4431, 0, 0.2629], ["Ga", "4i", 0.2815, 0, 0.3204], ["Bi", "2a", 0, 0, 0]], "relaxed_in": "r²SCAN", "starting_structure": "a calculated one from the Alexandria database"}, "values": {"filled_shells": {"La 5d": {"electrons_per_atom": 2.3, "centre_eV": -1.28, "lower_mark_eV": -4.0, "upper_mark_eV": -0.2}, "La 4f": {"electrons_per_atom": 0.1, "centre_eV": -0.86, "lower_mark_eV": -2.7, "upper_mark_eV": -0.1}, "Ga 4s": {"electrons_per_atom": 1.2, "centre_eV": -5.89, "lower_mark_eV": -6.1, "upper_mark_eV": -5.3}, "Ga 4p": {"electrons_per_atom": 2.0, "centre_eV": -1.38, "lower_mark_eV": -2.2, "upper_mark_eV": -0.5}, "Bi 6s": {"electrons_per_atom": 1.6, "centre_eV": -11.0, "lower_mark_eV": -11.0, "upper_mark_eV": -10.9}, "Bi 6p": {"electrons_per_atom": 3.5, "centre_eV": -2.72, "lower_mark_eV": -3.1, "upper_mark_eV": -1.4}}, "states_at_the_fermi_level_per_eV_per_atom": 0.97, "mean_states_per_eV_per_atom_in_ranges_from_the_fermi_level": {"−1.5 to 0 eV": 0.98, "−0.3 to 0 eV": 0.89, "0 to 0.3 eV": 1.01, "0 to 1.5 eV": 1.4}, "shares_at_the_fermi_level_percent": {"La 5d": 74, "La 4f": 10, "Ga 4p": 6, "Bi 6p": 2, "Ga 4s": 1, "the rest": 8}, "states_at_the_fermi_level_per_eV_per_atom_of_its_element": {"La 5d": 0.99, "La 4f": 0.13, "Ga 4s": 0.034, "Ga 4p": 0.29, "Bi 6s": 0.037, "Bi 6p": 0.16}}, "ground_state": {"method": "r²SCAN", "program": "our DFT code", "energy_above_hull_meV_per_atom": 67, "magnetic_order": "none"}, "notes_on_the_results": {"notes": ["Within 1.5 eV of the Fermi level the density of states, per eV and atom and averaged over about 0.1 eV, is highest (2.40) at the upper end of that range. Within 1.5 eV of the Fermi level it is lowest (0.82) at −1.25 eV."]}, "run_times": {"this_property": ["Our DFT code, r²SCAN single point with density of states (11 atoms, 320 k-points, 1,764-point k-mesh for the density of states): 1.8 min on 16 vCPUs (AMD EPYC)."]}}